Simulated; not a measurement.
{"formula": "Tl2ReF7", "space_group": "C2/c", "property": "magnetic ground state among collinear orders", "method": {"name": "r²SCAN", "program": "dft", "known_error": "On insulators without a U in our tests, it told rightly whether a magnet has a net moment or is an antiferromagnet in 124 of 135, missed measured ordered moments by 0.4 μB on average, and gave an order to 9 of 22 that really have none. Its competing phases and elements may have used any of our builds. Put on one zero, their energies agreed within 0.13 meV per atom in nine of ten, but about one magnetic run in fifty ended in another state."}, "notes": ["The moments are spins alone, and a site's is that within a sphere whose radius is about 0.4 of its atom's shortest bond. That holds only a third to three quarters of a 4d or 5d ion's spin.", "A label such as F3 counts that element's sites, in the structure's order.", "The values with spin–orbit coupling rest on a further run, with no atom moved and the spins started along c. All the others leave it out.", "With spin–orbit coupling a gap in r²SCAN is usually too narrow, so it needn't be nearer the real one than the gap without.", "The magnetic orders were compared without spin–orbit coupling, which is strong on Re, and can change which is lowest."], "caution": "Some of these results are doubtful; see the notes after them.", "structure": {"cell": {"a": 14.302, "b": 6.365, "c": 10.134, "beta": 134.69}, "sites": [["Tl", "8f", 0.1613, 0.1939, 0.2428], ["Re", "4e", 0, 0.711, 0.25], ["F", "4e", 0, 0.4048, 0.25], ["F", "8f", 0.079, 0.0386, 0.9097], ["F", "8f", 0.0882, 0.3006, 0.6669], ["F", "8f", 0.1628, 0.378, 0.9931]], "relaxed_in": "r²SCAN", "starting_structure": "a calculated one from the Alexandria database"}, "values": {"magnetic_order": "ferromagnetic", "kind_of_order_is_decided_in_this_method": false, "net_moment_μB_per_formula_unit": 2.0, "magnetisation_T": 0.14, "site_moments_μB": {"Re": 0.97, "F3": 0.08, "F4": 0.04}, "with_spin_orbit": {"sizes_of_spin_moments_μB": {"Re": 0.95}, "net_spin_moment_μB_per_formula_unit": 1.96}, "without_it_on_the_same_k_points": {"sizes_of_spin_moments_μB": {"Re": 0.97}, "net_spin_moment_μB_per_formula_unit": 2.0}, "list_of_orders": [{"order": "spins opposed in half of the Re–Re pairs at 5.11 Å and none at 5.73 Å", "energy_meV_per_magnetic_atom": 0.0}, {"order": "parallel spins", "energy_meV_per_magnetic_atom": 0}, {"order": "spins opposed in half of the Re–Re pairs at 5.11 Å and half at 5.73 Å", "energy_meV_per_magnetic_atom": 0.0}, {"order": "spins opposed in none of the Re–Re pairs at 5.11 Å and half at 5.73 Å", "energy_meV_per_magnetic_atom": 0.1}, {"order": "spins opposed in all of the Re–Re pairs at 5.11 Å and half at 5.73 Å", "energy_meV_per_magnetic_atom": 0.1}]}, "ground_state": {"method": "r²SCAN", "program": "dft", "energy_above_hull_meV_per_atom": 3}, "notes_on_the_results": {"notes": ["By their coarse meshes of k-points, the list's energies can be several meV off.", "The lowest orders that were compared lie within 1 meV per magnetic atom of each other, so in this method the crystal would order only below about 10 K, if at all, unless other pairs of spins couple more strongly.", "The magnetic order is undecided, since the lowest states are too close to rank with confidence. One of them has opposed spins and no net moment, and the values are for another.", "This is the lowest state found from ten collinear starts. The list's distances and energies, per Re, are from rougher runs with fewer k-points, on the structure relaxed from parallel spins. The gap depends on the order: in r²SCAN and on the same k-points, another state, with opposed spins and no net moment, has a gap that is 0.08 eV wider. The list leaves out further states, from +0.1 up.", "Without a U, the gap in r²SCAN of a compound with moments on an open d shell can be several times too narrow."]}}